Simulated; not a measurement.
{"film": "amorphous In–Ga–Zn oxide (In:Ga:Zn = 3:1:2)", "defect": "one F in place of an O", "series": "F atoms in place of O in amorphous In–Ga–Zn oxide (In:Ga:Zn = 3:1:2), from site to site", "method": "Plane-wave PAW DFT in our DFT code, at the one k-point (¼, ¼, ¼) and at the film's own fixed lattice. r²SCAN found the structures, with the middle of a smooth cutoff at 330 eV in the searches and then at 540 eV. HSE06, DD-PBE0 and HISS are single points at those structures, at 510 eV. DD-PBE0 has 1/ε∞ = 0.26 of exact exchange, by the film's calculated ε∞, and HISS is a double range-separated hybrid. An even number of electrons was relaxed without spin, and then tested for a lower magnetic state in r²SCAN, but not in the hybrids. \"HSE06, relaxed\" is no single point, but has each structure converged again in HSE06. At each charge DFT relaxed starting structures about the site. Where a first round of those gave a form of the wanted sort, with an even number of electrons, a learned potential proposed more. The lowest form of that sort was taken, which needn't be the lowest in the cell. Where hops were searched, it then settled, step by step, into any lower minimum that it reaches with its charge kept, either over less than 0.2 eV or, if that minimum is no hop away, by a way no higher than its lowest hop. The film wasn't annealed about it. At +1 it's the ion F⁻ at the chosen O's site, or within 2.5 Å of it. At −1, r²SCAN searched for a form that traps two further electrons on metals, of which one lies within 4.2 Å of that site or of the ion. Where there is none, or the level (+1/−1) lies over the conduction edge, it's a shallow donor as far as this search shows, and any such trap is at most metastable. Its starts had the ion at or beside its site, so that form and level are for an ion that has had no time to diffuse away. Parting into a neutral vacancy and a distant ion is often lower, and is estimated apart, where both were calculated. That adds the vacancy's formation energy to that of the added ion that is its cell's lowest in r²SCAN, with no interaction or barrier. Charge 0 wasn't searched, since all three traps of one electron that we tested gave it to the band in a larger cell. A formation energy has the Fermi level at the same method's conduction edge, counts F from ½F₂ and O from ½O₂ at rest, and has Kumagai and Oba's correction for a charge's images. A level (q/q′) is the Fermi level at which those charges' lowest forms tie. Unless they say otherwise, levels are counted from the same method's conduction edge in the perfect cell, with its atoms at rest, so a positive one is in the band. The valence edge is that cell's highest filled level, and a level under it means that the holes would rather be in the band. Two charges' forms may lie at different places, and what is calculated from both then includes the energy of that move. The edges are from a 2×2×2 mesh through Γ. Electrons that spread over more than a quarter of the atoms are the band's, and give no value. Atoms' charges and spins, lengths and harmonic wavenumbers are r²SCAN's, the last with all but the defect's own atoms held. A free energy adds the ideal gases, those atoms' modes and an O₂'s spin states, less the chosen O's three modes for each O of the film that those atoms include or replace, and no other change in the film's vibrations or edges. To see whether the glass itself had relaxed, each of r²SCAN's forms was undone and relaxed, which can miss a gain. A form one hop away wasn't, and may include one. It's the end of a hop that was recorded, and others may end lower. In, Ga and Zn count as bonded to O, F or N within 2.65, 2.35 and 2.5 Å, and to Cl within 0.35 more. Two anions are bonded within 2.1 Å, or 2.3 with Cl. A metal's count of O leaves out an added O₂. Its bond to O is broken or made if it passes that length by 0.15 Å on both sides. Coordinates are in Å from the middle of the defect's anions, or from the O that has most of a lone hole, as are a form's distances to the chosen site and to other forms. The film's change leaves out any atom that is added or taken out, with its bonds.", "film's_making": "The film is modelled by 7 cubic, periodic and stoichiometric cells of 168 atoms, with no surface and no hydrogen of their own. A learned potential cooled each from a melt, at 10 K/ps from 1,900 to 700 K, at no pressure. 1 more of this film's cells was dropped for beginning to crystallise. r²SCAN relaxed the cells to zero pressure, though a cube keeps a shear stress of about 1 GPa, and aged them: it put a vacancy (neutral, and +2) or a proton at each O, or a hydride beside each metal atom, relaxed, undid that and relaxed again, and kept any form that was over 0.04 eV lower with no O–O or metal–metal bond. A wider search can still find lower ones. A sputtered or ALD film isn't made so, and its structure may differ.", "known_errors": "At 30 sites of ten such defects in three compositions, r²SCAN's search was repeated with up to twice the starts and other random shakes. Of their 55 forms, 51 kept their energy within 0.05 eV. The other four differed by 0.3 to 0.5 eV (20 to 35% of r²SCAN's mean gap), two each way, so a search can miss a lower form. The two that fell were among the five traps beside F or Cl, so the level (+1/−1) may well be too high, there by 0.15 eV. In cells four times as large, relaxed again in r²SCAN at the lower cutoff and with no new search, 55 formation energies moved by 0.13 eV, and 39 levels by 0.12 (root mean squares; both about 9% of that gap). Those of charged added O, of two holes and of two trapped electrons moved by up to 0.5. At the same structures, 16 r²SCAN levels differed in VASP by 0.04 eV, and 47 formation energies by 0.08 (root mean squares; 3 and 6% of that gap). From each method's conduction edge, 27 two-electron levels of added O, and of N, F or Cl in an O's place, lay on average 0.60 eV higher in r²SCAN than in the RPA with G₀W₀'s edge, and 0.42 higher in HSE06 (20 and 14% of G₀W₀'s gap). DD-PBE0's and HISS's differed from the RPA's by 2 and 4% of it (root mean squares).", "lab_check": "No energy or level of this defect in an amorphous film was compared with a measurement, so those and their trends with composition are unchecked. In crystals, the enthalpies of making ZnF₂ and GaF₃ from their metals' oxides and F₂, with O₂ given off, were compared with measured ones, at 298 K and with r²SCAN's harmonic modes. HSE06's were 2.5% off (0.05 eV for each F; a root mean square), within our bar of 0.2 eV, r²SCAN's and DD-PBE0's 3%, and HISS's 6%. In crystalline In₂O₃ and ZnO, r²SCAN's search found no form that traps further electrons. That agrees with measured films of In₂O₃ and (Mg,Zn)O, in which F is a shallow donor, though most of their F gives no carrier. HSE06's gap of amorphous InGaZnO₄ is 21% under measured ones, and DD-PBE0's and HISS's are 8 to 9% over.", "cell": {"atoms": "In36 Ga12 Zn24 O96", "side_Å": 13.01, "film's_density_g/cm³": 6.19}, "site": "cell 5, site 82 (In3), an O that was chosen at random, apart from its cell's others", "that_O_in_the_perfect_film": {"its_metals_(and_how_many_O_each_has)": "In at 2.07 Å (6 O), In at 2.13 Å (6 O), In at 2.15 Å (6 O)", "Bader_charge_e": -1.3, "electron's_potential_energy_over_the_mean_at_O_eV": 0.74, "atoms_within_3.5_Å_of_it_xyz": "O 0.00 0.00 0.00; In -1.38 -0.60 -1.42; In 0.98 1.32 1.36; In 1.79 -0.74 -0.93; O 0.47 -1.02 -2.59; O 2.77 0.44 0.60; O 0.97 -0.29 2.75; O 1.22 3.00 0.02; O 2.20 1.24 -2.17; O -1.17 -2.83 -1.30; O -1.53 1.21 -2.71; O -3.35 -0.75 -0.34; O 2.59 -2.28 0.32; O -0.49 2.60 2.28"}, "cell's_gap_eV": {"r²SCAN": 1.22, "HSE06": 2.31, "DD-PBE0": 3.1, "HISS": 3.22, "HSE06, relaxed": 2.38}, "calculated_static_permittivity_in_the_correction": 13.9, "charges": [{"charge": "+1", "starting_structures": "26", "it_is": "a fluoride ion", "its_anions": [{"atom": "F", "its_metals_(and_how_many_O_each_has)": "In at 2.08 Å (5 O), In at 2.20 Å (5 O)", "Bader_charge_e": -0.8}], "from_the_chosen_site_Å": 1.01, "film's_change": {"furthest_move": "Zn by 1.32 Å", "move_over_0.5_Å": "3 Zn, 9 O, 3 In and 2 Ga", "bonds_broken": "2 In–O, 1 Ga–O and 4 Zn–O", "bonds_made": "5 In–O, 1 Ga–O and 5 Zn–O"}, "atoms_within_3.5_Å_xyz": "F 0.00 0.00 0.00; In -0.58 -0.98 -1.74; In 1.67 0.93 1.08; Zn -2.65 0.01 0.88; O -2.59 -1.13 -0.62; O 0.24 2.40 1.63; O 1.64 -0.67 2.44; O 3.09 -0.27 0.06; O -1.68 -0.40 2.60; O -1.49 2.61 -0.95; O 1.31 -1.12 -2.66; O -0.76 0.85 -3.06; O 2.16 2.46 -0.35; Zn -1.23 1.63 2.60; O -0.24 -3.10 -1.31; In 0.33 3.37 -0.29", "its_own_atoms'_wavenumbers_cm⁻¹": [447, 196, 130], "formation_energy_eV": {"r²SCAN": -1.96, "HSE06": -1.71, "DD-PBE0": -1.39, "HISS": -1.41, "HSE06, relaxed": -1.67}, "of_which_the_images'_correction_in_r²SCAN_eV": 0.06, "to_add_for_a_free_energy_eV": {"against": "1 bar of F₂ and 0.2 bar of O₂"}}, {"charge": "−1", "starting_structures": "54, of which 35 shared their charge with a band, or had no bond to hold it", "it_is": "a fluoride ion, with two electrons trapped near it", "its_anions": [{"atom": "F", "its_metals_(and_how_many_O_each_has)": "In at 2.20 Å (5 O), In at 2.34 Å (6 O)", "Bader_charge_e": -0.82}], "trapped_electrons": {"of_the_highest_filled_level": "In with 4 O has 21% (and gains 0.66 e), In with 5 O has 17% (and gains 0.52 e)", "closest_of_those_metals": "In–In at 2.95 Å, against 4.12 in the perfect film"}, "from_the_chosen_site_Å": 2.33, "film's_change": {"furthest_move": "O by 1.16 Å", "move_over_0.5_Å": "3 O, 3 In and 1 Ga", "bonds_broken": "2 In–O and 1 Ga–O", "bonds_made": "3 In–O and 1 Ga–O"}, "atoms_within_3.5_Å_xyz": "F 0.00 0.00 0.00; In 1.09 0.77 -1.74; In 1.61 0.93 1.43; Ga -1.98 -1.60 -0.08; O 2.60 -0.12 -0.49; O 1.35 2.30 -0.17; O -0.48 -2.65 0.02; O -2.05 -0.90 1.63; O -0.35 1.78 2.10; In 0.86 -2.38 1.49; In -0.70 2.87 0.30; O -2.32 -0.77 -1.72; O 0.98 -1.45 -2.43; O 1.71 -0.84 2.51; O -0.57 1.03 -3.00; In -2.39 1.57 -1.73; Ga 2.43 -1.90 -1.31; Zn -0.92 -0.95 -3.16", "its_own_atoms'_wavenumbers_cm⁻¹": [348, 258, 166], "trapped_electrons'_Kohn–Sham_level_from_the_conduction_edge_eV": {"r²SCAN": -0.58, "HSE06": -1.21, "DD-PBE0": -1.95, "HISS": -1.79, "HSE06, relaxed": -1.23}, "formation_energy_eV": {"r²SCAN": 0.23, "HSE06": 0.18, "DD-PBE0": -0.16, "HISS": 0.06, "HSE06, relaxed": 0.15}, "of_which_the_images'_correction_in_r²SCAN_eV": 0.04, "to_add_for_a_free_energy_eV": {"against": "1 bar of F₂ and 0.2 bar of O₂"}}], "between_the_charges'_forms_in_r²SCAN_Å": {"+1 and −1": 3.1}, "levels_from_the_conduction_edge_eV": {"(+1/−1)": {"r²SCAN": 1.1, "HSE06": 0.94, "DD-PBE0": 0.62, "HISS": 0.74, "HSE06, relaxed": 0.91}}, "stablest_of_these_charges_at_the_conduction_edge,_before_any_hop": {"r²SCAN": "+1", "HSE06": "+1", "DD-PBE0": "+1", "HISS": "+1", "HSE06, relaxed": "+1"}, "those_methods_agree_on_it": true, "formation_energy_of_this_site's_bare_vacancy,_before_any_settling_elsewhere,_by_charge_eV": {"+2": {"r²SCAN": 2.3, "HSE06": 2.41, "DD-PBE0": 3.1, "HISS": 3.29, "HSE06, relaxed": 2.48}, "0": {"r²SCAN": 3.62, "HSE06": 3.44, "DD-PBE0": 3.47, "HISS": 3.91, "HSE06, relaxed": 3.44}}, "energy_of_filling_it_from_½F₂,_with_electrons_at_the_conduction_edge_eV": {"from charge 0 to +1": {"r²SCAN": -5.59, "HSE06": -5.15, "DD-PBE0": -4.86, "HISS": -5.33, "HSE06, relaxed": -5.11}, "from charge +2 to +1": {"r²SCAN": -4.27, "HSE06": -4.13, "DD-PBE0": -4.49, "HISS": -4.71, "HSE06, relaxed": -4.15}}, "if_it_parts_into_that_vacancy_and_a_distant_ion": {"added_ions_compared_in_this_cell": 2, "formation_energy_of_the_lowest_at_−1_eV": {"r²SCAN": -3.39, "HSE06": -3.22, "DD-PBE0": -3.6, "HISS": -3.89, "HSE06, relaxed": -3.26}, "its_sum_with_the_neutral_vacancy's_eV": {"r²SCAN": 0.24, "HSE06": 0.22, "DD-PBE0": -0.12, "HISS": 0.02, "HSE06, relaxed": 0.18}, "that_sum_over_the_searched_form_at_−1_eV": {"r²SCAN": 0.01, "HSE06": 0.04, "DD-PBE0": 0.03, "HISS": -0.04, "HSE06, relaxed": 0.03}, "level_(+1/−1)_with_that_sum,_from_the_conduction_edge_eV": {"r²SCAN": 1.1, "HSE06": 0.97, "DD-PBE0": 0.63, "HISS": 0.72, "HSE06, relaxed": 0.92}}, "notes": ["At charge +1, this is the form into which it settled while its hops were searched, 0.04 eV under the first search's lowest in r²SCAN. ", "At charge −1 the ion lies 2.3 Å from its site, so that form may be better seen as an added ion near a neutral vacancy.", "At charge +1, the film doesn't go back once the defect is undone, but in r²SCAN stays 0.32 eV over where it began.", "In r²SCAN, HSE06, DD-PBE0, HISS and relaxed HSE06 it's a shallow donor here, unless the ion can leave its site behind, and this form at −1 is at most metastable."], "note_on_the_runs": "A run of rough relaxations has up to four, with the time of all and the steps of the longest.", "run_times": ["rough r²SCAN relaxations of a search, in our DFT code, 39 runs (168 atoms): 106 to 2,640 s each on 4 vCPUs (AMD EPYC, AMD EPYC 9755, Intel Xeon).", "relaxations with a learned potential, and not DFT (168 atoms): 7 s on one shared H100.", "r²SCAN relaxation and single point, in our DFT code, 6 runs (168 atoms): 215 to 998 s each on 8 vCPUs (AMD EPYC, Intel Xeon).", "single points in HSE06, DD-PBE0, HISS, with the search for lower states, in our DFT code, 3 runs (168 atoms): 40 to 53 s each on one H100.", "HSE06 relaxation and single point, in our DFT code, 3 runs (168 atoms): 23 to 32 s each on one H100.", "r²SCAN force constants by finite differences, in our DFT code, 4 runs (168 atoms): 256 to 639 s each on 8 vCPUs (AMD EPYC, AMD EPYC 9755, Intel Xeon).", "the molecule F₂ in each method, with its modes, in our DFT code (2 atoms): 148 s on 8 vCPUs (AMD EPYC).", "the molecule O₂ in each method, in our DFT code (2 atoms): 46 s on one H200.", "rough r²SCAN relaxations of a search, in our DFT code (168 atoms): 72 s on 8 vCPUs (AMD EPYC).", "single points in HSE06, DD-PBE0, HISS, with the search for lower states, in our DFT code (168 atoms): 47 s on one H200.", "HSE06 relaxation and single point, in our DFT code (168 atoms): 25 s on one H200.", "single points in r²SCAN, HSE06, DD-PBE0, HISS, with the search for lower states, in our DFT code (168 atoms): 123 s on one H200.", "single points in HSE06, with the search for lower states, in our DFT code (168 atoms): 37 s on one H200."]}